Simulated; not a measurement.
{"formula": "PbSe", "space_group": "Fm-3m", "property": "refractive index and optical absorption", "method": {"name": "r²SCAN with spin–orbit coupling, by independent particles, with the shift that would give HSE06's gap without the coupling, and without excitons, local fields or phonons", "program": "dft"}, "notes": ["Optical spectrum by independent particles, in the DFT code with r²SCAN and spin–orbit coupling, on the structure that r²SCAN+rVV10 relaxed, without excitons, local fields or phonons. Each transition is smeared by 0.1 eV, which limits how well an onset is placed.", "The remaining notes are on the crystal's structure and ground state.", "Without spin–orbit coupling, the gap in r²SCAN+rVV10 of a compound of Pb, Bi or Po can be far wider than the real one, as it is in PbTe and Bi₂Te₃.", "With spin–orbit coupling a gap in r²SCAN+rVV10 is usually too narrow, so it needn't be nearer the real one than the gap without."], "caution": "Some of these results are doubtful; see the notes after them.", "structure": {"cell": {"a": 6.14}, "sites": [["Pb", "4a", 0, 0, 0], ["Se", "4b", 0.5, 0.5, 0.5]], "relaxed_in": "r²SCAN+rVV10", "starting_structure": "a guess, made by putting other elements into a known structure and scaling its cell"}, "values": {"refractive_index_at_589_nm": null, "onset_of_direct_absorption_at_1_per_μm_eV": null}, "measured": ["The measured band gap is 0.145 eV, at 4.2 K, by magneto-optical Landau-level spectroscopy, on a film, taken here to be of the form with space group Fm-3m (Krizman et al., arXiv:1810.10490, 2018).", "The measured electronic permittivity is 23, from the refractive index (quoted by Egerton, thesis, 1968).", "A measured gap includes the effects of vibrations and of spin–orbit coupling, which usually narrow it, and an optical one is lower again by the exciton's binding. Where the gap is indirect, a value that isn't said to be direct or indirect may be the lowest direct gap."], "ground_state": {"method": "r²SCAN+rVV10", "program": "dft", "energy_above_hull_meV_per_atom": 0, "magnetic_order": "none"}, "notes_on_the_results": {"notes": ["Since the unshifted direct gap with the coupling is so narrow, none of the figures in these notes is given as a value.", "Every transition is moved up by 0.12 eV, which without the coupling would make the least direct gap 0.72 eV, as in HSE06. The coupling narrows r²SCAN's least direct gap by 0.56 eV, to 0.05 eV, which the shift makes 0.17 eV. It narrows r²SCAN's band gap by 0.55 eV, and the same change turns the 0.72 eV in HSE06 into 0.17 eV.", "Averaged over polarisations, absorption reaches 1 per μm (10⁴ cm⁻¹) at 0.17 eV, which is at the band gap of 0.17 eV, and 10 per μm at 1.05 eV. At 589 nm (2.10 eV) it is 42 per μm.", "Up to 7 eV, the mean ε₂ has a peak of 38 at 2.7 eV.", "With the ions held, the mean permittivity is 49.72 in the static limit, for a long-wave index of 7.05. At 589 nm the refractive index is 5.16. That photon's energy lies above the direct gap, so the index there is the real part of a complex one, and can change fast with the wavelength. The index rises by 0.3664 from 656 to 486 nm, for an Abbe number of 11.4, which doesn't count, since the crystal absorbs at or near those wavelengths.", "Sunlight (AM1.5G) offers 69.0 mA/cm² above the band gap of 0.17 eV, of which a film 500 nm thick on a mirror, with no reflection at its front, absorbs 68.5. With only the radiative loss of a perfect absorber with that gap, the film's efficiency would be 0.8%.", "Without the coupling, by the same functional and shift, absorption would reach 1 per μm at 0.98 eV, which is 0.26 eV above its band gap of 0.72 eV; at 589 nm the absorption would be 23 per μm and the index 5.35; the film's efficiency would be 20.7%.", "The shift exceeds the unshifted direct gap with the coupling, so the strength of the absorption near the edge is uncertain. With the coupling the unshifted direct gap is under 0.15 eV. In this sum one k-point at so narrow a gap stands for its whole cell of the mesh, or is missed, so the absorption near the edge and the permittivity can be out several times over.", "The remaining notes are on the crystal's structure and ground state.", "The crystal's relaxation began in space group R3m with 2 atoms in the primitive cell, and ended within 0.03 Å of the higher symmetry of space group Fm-3m.", "The crystal's strongest bonds, judged by their lengths, formed layers before its relaxation, and now form a three-dimensional network.", "An estimate puts this formula's other structure higher. It rests on a stored DFT result in the DFT code's r²SCAN+rVV10."], "on_the_method": {"known_error": "Our tests don't cover a spectrum that fails its checks."}}, "run_times": {"this_property": ["r²SCAN single point, 2 runs (2 atoms): 4 s (196 k-points) and 5 s (9×9×9 k-mesh) on 4 vCPUs (AMD EPYC).", "r²SCAN single point with band energies, 2 runs (2 atoms, 7×7×7 k-mesh): 6 s (bands at 8 k-points) and 10 s (bands at 191 k-points) on 4 vCPUs (AMD EPYC).", "HSE06 single point (2 atoms, 6×6×6 k-mesh): 16 s on 16 vCPUs (AMD EPYC).", "r²SCAN+SOC single point with band energies (2 atoms, 6×6×6 k-mesh, with a search for the band edges over many further k-points): 11 s on 4 vCPUs (AMD EPYC).", "r²SCAN+SOC ground state and band symmetries (2 atoms, 6×6×6 k-mesh): 5 s on 16 vCPUs (AMD EPYC).", "r²SCAN+SOC single point with independent-particle optics (2 atoms, 8×8×8 k-mesh, 40×40×40 k-mesh for the optics, 24 empty bands): 9.6 min on 16 vCPUs (AMD EPYC).", "r²SCAN single point with independent-particle optics (2 atoms, 8×8×8 k-mesh, 40×40×40 k-mesh for the optics, 12 empty bands): 2.2 min on 16 vCPUs (AMD EPYC).", "r²SCAN single point with independent-particle optics (2 atoms, 8×8×8 k-mesh, 12 empty bands): 44 s on 4 vCPUs (AMD EPYC).", "Together these used 3.3 vCPU-hours."]}}